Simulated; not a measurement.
{"formula": "Cu2ZnO4", "space_group": "Fd-3m", "property": "surface energy and band edges", "of": {"face": "(1 1 1)", "terminations": ["half a plane of O, with Zn at 0.65 Å beneath it as cut", "half a plane of O, with O at 0.11 Å beneath it as cut"]}, "method": {"name": "r²SCAN on a slab", "program": "dft"}, "notes": ["The cut leaves half of one plane on each side, and a face that ends in a whole plane can have very different values.", "The cut breaks 15.2 Cu–O (1.98 Å) and 8.4 Zn–O (1.95 Å) bonds per nm², for the two new faces together.", "The slab's two sides differ, so its energy and stress are their means, and any pair of numbers is in the order of the terminations.", "The slab is bare and stoichiometric. A learned potential (PET-OMat) chose its cut.", "The remaining notes are on the crystal's structure and ground state.", "A non-collinear magnetic order, of which none was calculated, may be lower.", "r²SCAN can choose the wrong magnetic order, or give one to a crystal that really has none."], "caution": "Some of these results are doubtful; see the notes after them.", "structure": {"origin_choice": 2, "cell": {"a": 8.268}, "sites": [["Cu", "16c", 0, 0, 0], ["Zn", "8b", 0.375, 0.375, 0.375], ["O", "32e", 0.239, 0.239, 0.239]], "relaxed_in": "r²SCAN", "starting_structure": "a calculated one from the Materials Project", "slab": {"atoms": 140, "thickness_A": 23.9, "surface_cell": {"a": 5.85, "b": 10.13, "gamma": 90.0}}}, "values": {"mean_surface_energy_J_per_m2": null, "ionisation_energy_eV": null, "electron_affinity_eV": null}, "ground_state": {"method": "r²SCAN", "program": "dft", "energy_above_hull_meV_per_atom": 0, "magnetic_order": "ferromagnetic"}, "notes_on_the_results": {"notes": ["As cut, the slab has an electric field inside, from a polar cut or from charge that passes between its sides, and it wasn't relaxed. Another termination of this face needn't have one. Such a field tilts a slab's levels, and makes its energy depend on its thickness. So its figures are unreliable, and none is given as a value.", "The remaining notes are on the crystal's structure and ground state.", "Without a U, the gap in r²SCAN of a compound with moments on an open d shell can be several times too narrow."], "on_the_method": {"known_error": "None applies, since it gives no value."}}, "run_times": {"this_property": ["The learned potential PET-OMat, first guess at the structure, which DFT may not use (14 atoms): 8 s on 4 vCPUs (AMD EPYC).", "The learned potential PET-OMat, screening and relaxations of candidate slabs, 4 runs: from 81 s (at most 96 atoms, 1 face) to 5.4 min (at most 96 atoms, 6 faces) on 16 vCPUs (AMD EPYC), summing to 13 min.", "r²SCAN single point, 34 runs (spin-polarised): from 19 s (42 atoms, 16 k-points, cell with vacuum) to 11 min (112 atoms, 15 k-points, cell with vacuum) on 16 vCPUs (AMD EPYC), summing to 2.0 h.", "r²SCAN single point, 3 runs (14 atoms, spin-polarised): from 26 s (200 k-points) to 42 s (210 k-points) on 4 vCPUs (AMD EPYC), summing to 1.7 min.", "r²SCAN single point, 7 runs (spin-polarised, cell with vacuum): from 9.6 min (112 atoms, 60 k-points) to 16 min (140 atoms, 60 k-points) on 32 vCPUs (AMD EPYC), summing to 86 min.", "r²SCAN relaxation in a fixed cell, 17 runs (spin-polarised, cell with vacuum): from 28 s (42 atoms, 16 k-points, 6 steps) to 12 min (140 atoms, 12 k-points, 8 steps) on 16 vCPUs (AMD EPYC), summing to 76 min.", "r²SCAN relaxation in a fixed cell, 3 runs (28 k-points, spin-polarised, cell with vacuum): from 8.2 min (112 atoms, 6 steps) to 12 min (140 atoms, 8 steps) on 32 vCPUs (AMD EPYC), summing to 29 min.", "HSE06 single point with band energies (14 atoms, 4×4×4 k-mesh, bands at 2 k-points, spin-polarised): 24 s on 16 vCPUs (AMD EPYC).", "r²SCAN single point with band energies, 2 runs (14 atoms, bands at 1 k-point, spin-polarised): 9 s (4×4×4 k-mesh) and 10 s (5×5×5 k-mesh) on 4 vCPUs (AMD EPYC).", "r²SCAN single point with band energies, 2 runs (140 atoms, spin-polarised, cell with vacuum): 9.3 min (49 k-points, bands at 16 k-points) and 11 min (15 k-points, bands at 18 k-points) on 16 vCPUs (AMD EPYC).", "HSE06 single point, 2 runs (42 atoms, 16 k-points, spin-polarised, cell with vacuum): 4.2 to 4.7 h each on 16 vCPUs (AMD EPYC).", "HSE06 single point, 3 runs (spin-polarised, cell with vacuum): from 2.2 h (84 atoms, 6 k-points) to 5.0 h (70 atoms, 8 k-points) on 32 vCPUs (AMD EPYC), summing to 12 h.", "HSE06 single point, with its SCF unconverged, 2 runs (8 k-points, spin-polarised, cell with vacuum): 13 min (70 atoms) and 21 min (84 atoms) on 32 vCPUs (AMD EPYC).", "HSE06 single point, unfinished, 2 runs (84 atoms, spin-polarised, cell with vacuum): 5.0 h (8 k-points) and 5.0 h (9 k-points) on 32 vCPUs (AMD EPYC).", "Together these used 983 vCPU-hours.", "These runs were for 8 cuts of its faces together."]}}